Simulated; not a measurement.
{"material": "amorphous Hf₇₆Sc₁₄Ta₁₀ oxide", "family": "amorphous high-κ oxides", "design": {"base": "Hf", "second": "Sc", "second_percent": 14, "third": "Ta", "third_percent": 10, "fourth": null, "fourth_percent": 0, "nitrogen": 0}, "nominal_atomic_percent": {"Hf": 25.5, "O": 66.44, "Sc": 4.7, "Ta": 3.36}, "method": "One cell of this glass, which learned potentials quenched from the melt and DFT then relaxed. One cell's values scatter about the glass's. Springs kept the hot anions from pairing. So fast a quench leaves more disorder than a real glass has, and the composition may really crystallise or unmix. VASP then calculated the cells in r²SCAN+rVV10 at one k-point, without spin. A cell counts as relaxed if no force is over 0.15 eV/Å. A learned potential proposes how the ions follow a strain or a field, and directions in which it slides are pinned. That can leave one cell's modulus a fifth too high. The moduli are Voigt's averages, an upper bound. Neighbours are counted within 1.32 times the cation's usual distance to its three nearest anions, and their means are over the cations. The mean bond length averages each kind of bond's median. The formation energy is from the elements' crystals and molecules, whose runs had their own cutoff and k-meshes, with no correction. The electrons' responses are plain r²SCAN's. The spectrum is of independent electrons on a finer mesh, with the empty bands raised by HSE06's shift. Tauc's line is fitted where α is 30,000 to 200,000 per cm, and no gap is given where it ends well below the cells' lowest transitions. The index is at 633 nm, from ε∞ in a finite field, with that spectrum's dispersion.", "check_against_measurements": {"summary": "Against measurements on dense films and bulk glasses of oxides and oxynitrides, this method's mean error, and its root-mean-square error in a change, were: density 1% low and 5% (45 cases); Young's modulus 18% low and 21% (29 cases); index 1% high and 3% (34 cases); dielectric constant κ 3% low and 37% (76 cases); Tauc gap 13% low and 23% (31 cases, and 1 with no value). Over amorphous materials of all sorts, they were 1% high and 2% for 50 bond lengths, and 1% high and 13% for 53 coordination numbers. No formation energy or thermal conductivity was compared.", "properties": {"density": {"bar": "met", "least_change_taken_as_resolved": "12%"}, "Young's modulus": {"bar": "missed, with an error in a change of 21% (23% among films), against a bar of 11% and 64% for predicting no change", "least_change_taken_as_resolved": "26%"}, "refractive index": {"bar": "missed, with an error in a change of 4.1% among films, against a bar of 3.5% and 19% for predicting no change", "least_change_taken_as_resolved": "7%"}, "dielectric constant κ": {"bar": "missed, with an error in a change of 37% (45% among films), against a bar of 15% and 90% for predicting no change", "least_change_taken_as_resolved": "57%"}, "Tauc gap": {"bar": "missed, with an error in a change of 23%, against a bar of 9% and 39% for predicting no change", "least_change_taken_as_resolved": "26%"}, "mean bond length": {"bar": "missed, with an error in a change of 2.7% among films, against a bar of 2% and 22% for predicting no change", "least_change_taken_as_resolved": "4%"}, "mean coordination number": {"bar": "missed, with an error in a change of 13% (15% among films), against a bar of 10% and 69% for predicting no change", "least_change_taken_as_resolved": "17%"}}}, "atoms_in_the_cell": {"Hf": 26, "O": 67, "Sc": 5, "Ta": 3}, "density_g_per_cm3": 8.479, "youngs_modulus_gpa": 145.564, "mean_coordination": 6.176, "mean_bond_length_angstrom": 2.087, "formation_energy_ev_per_atom": -3.674, "bulk_modulus_gpa": 110.201, "shear_modulus_gpa": 56.867, "failures": [], "structure_from_the_learned_potential": {"cubic_cell_side_angstrom": 10.862, "positions_angstrom": {"Hf": [[0.276, 0.694, 0.495], [0.054, 9.478, 5.835], [3.567, 5.688, 9.587], [8.162, 3.622, 7.652], [9.957, 3.699, 1.75], [2.449, 8.025, 4.507], [6.617, 4.898, 1.042], [5.412, 1.342, 6.34], [10.045, 8.174, 2.47], [9.136, 0.477, 7.99], [6.696, 8.849, 0.913], [2.062, 4.463, 4.06], [2.225, 7.304, 1.438], [8.004, 1.169, 0.035], [5.806, 0.108, 3.366], [7.166, 9.538, 5.974], [3.299, 0.061, 0.916], [0.508, 4.056, 9.511], [5.238, 2.822, 9.741], [8.538, 6.342, 5.251], [4.021, 8.0, 7.345], [5.673, 10.13, 9.041], [5.609, 7.112, 3.659], [10.144, 2.814, 5.066], [0.874, 6.534, 7.113], [9.689, 6.84, 10.388]], "O": [[0.212, 2.706, 0.157], [3.449, 7.164, 10.779], [5.038, 1.197, 8.595], [7.386, 10.304, 10.115], [2.5, 9.228, 1.438], [5.033, 10.214, 0.167], [2.696, 6.682, 8.039], [3.734, 9.746, 8.257], [5.929, 8.982, 2.836], [5.352, 10.398, 5.364], [2.949, 2.873, 3.246], [1.62, 0.982, 1.924], [6.496, 3.109, 6.234], [0.105, 3.967, 3.449], [10.205, 5.065, 0.372], [8.628, 7.815, 8.854], [9.088, 4.424, 5.723], [9.373, 1.686, 1.544], [5.618, 1.88, 4.309], [8.098, 4.241, 2.213], [9.023, 9.77, 6.701], [9.552, 4.289, 8.755], [3.626, 4.264, 5.712], [1.35, 2.847, 5.401], [0.369, 10.789, 7.369], [0.998, 7.687, 3.194], [6.418, 4.066, 8.583], [8.574, 2.276, 3.889], [1.856, 0.125, 10.215], [6.456, 5.426, 4.664], [9.413, 2.05, 6.802], [9.785, 0.382, 9.893], [10.092, 10.241, 1.784], [3.918, 2.098, 0.301], [7.14, 7.831, 4.97], [6.756, 2.744, 0.254], [3.943, 3.842, 8.242], [10.718, 0.996, 4.183], [7.671, 5.891, 10.291], [1.724, 8.382, 6.547], [9.77, 9.453, 4.09], [9.176, 6.659, 3.433], [7.311, 0.129, 1.844], [3.349, 1.44, 6.591], [10.136, 7.403, 6.121], [1.588, 2.331, 8.485], [8.02, 1.945, 8.966], [6.119, 8.62, 7.573], [6.937, 0.244, 7.345], [4.888, 4.652, 10.781], [0.217, 6.402, 9.026], [3.906, 0.273, 2.868], [1.768, 6.161, 5.209], [2.374, 5.248, 2.253], [6.029, 8.078, 10.015], [1.748, 9.973, 4.644], [6.286, 6.767, 1.754], [2.195, 4.604, 10.449], [4.328, 7.666, 5.436], [0.258, 7.584, 0.756], [5.102, 6.383, 8.147], [3.686, 7.324, 3.049], [8.57, 8.117, 0.942], [5.401, 4.125, 2.459], [1.18, 4.539, 7.458], [7.477, 5.864, 7.157], [7.682, 10.778, 4.398]], "Sc": [[2.152, 1.024, 3.798], [5.457, 4.796, 6.797], [2.148, 0.362, 8.249], [3.573, 3.713, 1.508], [6.752, 3.516, 3.939]], "Ta": [[7.036, 6.89, 8.799], [2.544, 3.214, 6.988], [9.157, 0.383, 3.228]]}}, "structure_relaxed_by_dft": {"cubic_cell_side_angstrom": 10.827, "positions_angstrom": {"Hf": [[0.294, 0.767, 0.497], [0.041, 9.481, 5.856], [3.63, 5.626, 9.534], [8.096, 3.693, 7.592], [9.942, 3.736, 1.797], [2.422, 7.978, 4.477], [6.602, 4.836, 1.09], [5.337, 1.327, 6.31], [10.047, 8.191, 2.421], [8.863, 0.481, 8.027], [6.616, 8.686, 0.941], [2.057, 4.431, 4.038], [2.241, 7.246, 1.385], [7.955, 1.183, 0.08], [5.794, 0.1, 3.322], [7.093, 9.469, 5.933], [3.338, 0.062, 0.864], [0.51, 4.072, 9.534], [5.431, 2.807, 9.616], [8.587, 6.35, 5.212], [3.945, 8.006, 7.309], [5.673, 10.067, 8.983], [5.554, 7.071, 3.671], [10.114, 2.755, 5.121], [0.886, 6.505, 7.108], [9.637, 6.835, 10.364]], "O": [[0.344, 2.785, 0.316], [3.56, 7.076, 10.765], [4.967, 1.165, 8.542], [7.512, 10.367, 9.787], [2.62, 9.157, 1.368], [5.156, 10.162, 0.181], [2.661, 6.667, 8.069], [3.68, 9.71, 8.295], [5.869, 8.936, 2.854], [5.296, 10.355, 5.3], [2.925, 2.843, 3.213], [1.659, 0.929, 1.907], [6.382, 3.115, 6.346], [0.089, 3.941, 3.507], [10.199, 5.089, 0.409], [8.555, 7.606, 8.78], [9.079, 4.411, 5.698], [9.338, 1.738, 1.563], [5.645, 1.869, 4.304], [8.068, 4.242, 2.319], [8.942, 9.761, 6.685], [9.499, 4.085, 8.815], [3.586, 4.277, 5.679], [1.342, 2.839, 5.428], [0.33, 10.744, 7.396], [1.017, 7.671, 3.126], [6.484, 4.431, 8.674], [8.541, 2.228, 3.934], [1.836, 0.123, 10.193], [6.352, 5.38, 4.684], [9.249, 2.022, 6.819], [9.723, 0.779, 9.834], [10.062, 10.254, 1.729], [4.058, 2.064, 0.23], [7.15, 7.772, 4.915], [6.796, 2.794, 0.366], [4.033, 3.793, 8.183], [10.71, 0.984, 4.187], [7.713, 5.844, 10.42], [1.736, 8.361, 6.535], [9.768, 9.441, 4.056], [9.2, 6.648, 3.374], [7.307, 0.097, 1.794], [3.281, 1.41, 6.533], [10.116, 7.405, 6.106], [1.62, 2.333, 8.506], [7.585, 2.04, 8.925], [6.014, 8.618, 7.493], [6.854, 0.257, 7.243], [4.922, 4.581, 10.739], [0.174, 6.28, 8.994], [3.908, 0.286, 2.824], [1.716, 6.136, 5.19], [2.339, 5.205, 2.222], [6.074, 8.003, 9.93], [1.745, 9.928, 4.632], [6.247, 6.747, 1.763], [2.242, 4.59, 10.418], [4.307, 7.597, 5.406], [0.288, 7.627, 0.69], [5.056, 6.391, 8.042], [3.653, 7.253, 3.024], [8.542, 8.14, 0.93], [5.344, 4.116, 2.49], [1.178, 4.515, 7.457], [7.493, 5.841, 7.041], [7.645, 10.683, 4.34]], "Sc": [[2.17, 0.995, 3.787], [5.393, 4.875, 6.621], [2.122, 0.34, 8.229], [3.551, 3.662, 1.436], [6.732, 3.508, 3.924]], "Ta": [[6.972, 6.618, 8.813], [2.541, 3.194, 7.006], [9.129, 0.391, 3.224]]}}, "run_times": ["melt and quench on the learned potential PET-MAD-S 1.6 (with VASP's single points, to correct its pressure), 6 runs (98 to 101 atoms): 8,117 to 9,572 s each on 4 vCPUs (AMD EPYC).", "r²SCAN+rVV10 relaxation in VASP, 6 runs (98 to 101 atoms): 520 to 2,712 s each on 16 vCPUs (AMD EPYC, Intel Xeon).", "r²SCAN response to a field in VASP, 4 runs (98 to 101 atoms): 1,311 to 2,227 s each on 16 vCPUs (AMD EPYC, Intel Xeon).", "r²SCAN+rVV10 force constants in VASP, 4 runs (98 to 101 atoms): 949 to 1,252 s each on 16 vCPUs (AMD EPYC, Intel Xeon).", "r²SCAN+rVV10 elastic constants in VASP, 6 runs (98 to 101 atoms): 1,025 to 3,002 s each on 16 vCPUs (AMD EPYC, Intel Xeon).", "HSE06 levels in VASP, 4 runs (98 to 101 atoms): 220 to 345 s each on 16 vCPUs (AMD EPYC, Intel Xeon).", "r²SCAN optical spectrum in VASP, 4 runs (98 to 101 atoms): 717 to 2,158 s each on 16 vCPUs (AMD EPYC)."]}